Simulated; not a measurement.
{"material": "Sb(0001) on YOF(0001) (rhombohedral oxyfluoride structure)", "family": "metal films on oxides and halides", "design": {"metal": "Sb(0001)", "substrate": "YOF(0001)"}, "interface": "Sb(0001) on YOF(0001) (rhombohedral oxyfluoride structure)", "metal_structure": "α-arsenic", "model": "A clean film on a clean face, at 0 K. It is strained to a common cell with at least six of its atoms to a layer, and never to a smaller one or a multiple of that, even where the two lattices match, so it usually meets the face at many different sites. The work of adhesion is the work to part them, or twice the metal's surface energy if that is less. The contact angle follows from it by the Young–Dupré equation.", "method": "r²SCAN+rVV10 with PAW, in the DFT code. The learned potential PET-MAD searched for the face's reconstruction and the film's placing, and DFT relaxed the lowest that it found, with the ceramic's lower half held and the film's outer layers rigid. There is no dipole correction. Each material's crystal, the ceramic's surface energy and the metal's were calculated once beforehand, and aren't among this design's timed runs. The crystals are from the DFT code, and a surface energy whose method isn't given above is from the DFT code.", "check_against_measurements": {"summary": "The work of adhesion was compared with published wetting, mostly read at second hand (Harding 1970, Ogino 1973, Li 1992, Gladkikh 2015, and others). Nearly all is of liquid drops, whose works were divided by 0.78, the median ratio of the liquids' measured tensions to the calculated surface energies. On 46 pairs, changes were 0.73 J/m² off, against 0.84 for predicting none, but changes of substrate alone were no better than predicting none, and Fe, Co and Ni on silica came out about 1 J/m² too low. So the least change is supported only for a change of metal. A single contact angle, fitted to all pairs, does better, at 0.60. Pairs that reacted in the laboratory were left out, though some are allowed here, such as Ti on MgO. The angle was not scored, and the height and the barrier are unchecked. Three pairs that were found later, on Y₂O₃ and BaTiO₃, were missed by 0.4 to 0.6 J/m², and leave those figures nearly as they are. Only 16 of the listed crystals were compared, so the rest are unchecked, as are films of Sb, Bi and compounds.", "properties": {"work of adhesion": {"bar": "missed, with an error in a change of 0.73 J/m² where at most 0.45 was allowed, and 73% of signs right where 80% were needed", "least_change_taken_as_resolved": "0.8 J/m²"}}, "failed": {"a work of adhesion's change between two substrates": "an error in a change of 0.68 J/m², against a bar of 0.45 and 0.60 for predicting no change"}}, "work_of_adhesion_J_per_m2": 0.24, "work_to_part_J_per_m2": 0.24, "work_to_part_before_sides_relax_J_per_m2": 0.24, "work_to_part_by_PET_MAD_J_per_m2": 0.12, "given_back_as_sides_relax_J_per_m2": {"film": 0.0, "ceramic": 0.0}, "contact_angle_degrees": 102, "metal_surface_energy_J_per_m2": 0.3, "ceramic_surface_energy_mean_of_both_faces_J_per_m2": 0.68, "first_layer_above_highest_ceramic_atom_angstrom": 2.95, "first_layer_to_nearest_ceramic_atom": {"Sb–F": {"least_angstrom": 3.14, "mean_angstrom": 3.32, "film_atoms": 7, "film_atoms_near_the_least": 6, "near_means_within_angstrom": 0.35}, "Sb–Y": {"least_angstrom": 4.05, "mean_angstrom": 4.26, "film_atoms": 7, "film_atoms_near_the_least": 5, "near_means_within_angstrom": 0.35}, "Sb–O": {"least_angstrom": 4.54, "mean_angstrom": 4.77, "film_atoms": 7, "film_atoms_near_the_least": 7, "near_means_within_angstrom": 0.35}}, "in_the_top_angstrom_of_a_cell_of_the_bare_face": "1 F", "area_angstrom2": 111.7, "film_principal_strains": [-0.0081, -0.0081], "angle_as_laid_between_film_shortest_in_plane_bond_and_face_shortest_repeat_degrees": 19.1, "k_mesh": [3, 3, 1], "electron_barrier_with_HSE06_edges_eV": 3.31, "ceramic_HSE06_gap_on_its_mesh_eV": 6.66, "barrier_range_over_the_middle_atoms_eV": 0.11, "barrier_definition": "The bulk's HSE06 conduction edge, lined up on the electrostatic potential at the slab's middle atoms, less the slab's r²SCAN+rVV10 Fermi level. The range is the span of those atoms' line-ups. That span is between single sites of a thin, relaxed slab, and isn't the mean's error. In 173 test designs the innermost atoms alone moved the mean by at most about 0.25 eV.", "crystals": ["YOF is indexed in R-3m, with a = 3.786 Å, c = 18.834 Å, as DFT relaxed it. It started from the Crystallography Open Database's entry 2106385, which PET-MAD relaxed first.", "Sb is indexed in R-3m, with a = 4.328 Å, c = 11.344 Å, as DFT relaxed it. It started from the Crystallography Open Database's entry 9009655, which PET-MAD relaxed first."], "structure_relaxed_by_PET_MAD": {"cell_angstrom": [[5.679, 9.836, 0.0], [-11.358, 0.0, 0.0], [0.0, 0.0, 34.572]], "elements": ["F", "F", "F", "F", "F", "F", "F", "F", "F", "Y", "Y", "Y", "Y", "Y", "Y", "Y", "Y", "Y", "O", "O", "O", "O", "O", "O", "O", "O", "O", "O", "O", "O", "O", "O", "O", "O", "O", "O", "Y", "Y", "Y", "Y", "Y", "Y", "Y", "Y", "Y", "F", "F", "F", "F", "F", "F", "F", "F", "F", "F", "F", "F", "F", "F", "F", "F", "F", "F", "Y", "Y", "Y", "Y", "Y", "Y", "Y", "Y", "Y", "O", "O", "O", "O", "O", "O", "O", "O", "O", "O", "O", "O", "O", "O", "O", "O", "O", "O", "Y", "Y", "Y", "Y", "Y", "Y", "Y", "Y", "Y", "F", "F", "F", "F", "F", "F", "F", "F", "F", "Sb", "Sb", "Sb", "Sb", "Sb", "Sb", "Sb", "Sb", "Sb", "Sb", "Sb", "Sb", "Sb", "Sb", "Sb", "Sb", "Sb", "Sb", "Sb", "Sb", "Sb", "Sb", "Sb", "Sb", "Sb", "Sb", "Sb", "Sb", "Sb", "Sb", "Sb", "Sb", "Sb", "Sb", "Sb", "Sb", "Sb", "Sb", "Sb", "Sb", "Sb", "Sb"], "positions_angstrom": [[-1.894, 9.835, 5.5], [-5.68, 3.278, 5.5], [-3.787, 6.556, 5.5], [1.892, 9.835, 5.5], [-1.894, 3.278, 5.5], [-0.001, 6.556, 5.5], [-5.68, 9.835, 5.5], [-9.466, 3.278, 5.5], [-7.573, 6.556, 5.5], [-5.68, 1.092, 6.562], [-3.786, 4.37, 6.562], [-1.894, 7.649, 6.562], [-1.894, 1.092, 6.562], [-0.0, 4.37, 6.562], [1.892, 7.649, 6.562], [-9.466, 1.092, 6.562], [-7.572, 4.37, 6.562], [-5.68, 7.649, 6.562], [-3.787, 2.185, 7.126], [-1.894, 5.464, 7.126], [-0.001, 8.742, 7.126], [-0.001, 2.185, 7.126], [1.892, 5.464, 7.126], [3.785, 8.742, 7.126], [-7.573, 2.185, 7.126], [-5.68, 5.464, 7.126], [-3.787, 8.742, 7.126], [-5.679, 1.092, 8.813], [-3.786, 4.371, 8.813], [-1.893, 7.65, 8.813], [-1.893, 1.092, 8.813], [-0.0, 4.371, 8.813], [1.893, 7.65, 8.813], [-9.465, 1.092, 8.813], [-7.572, 4.371, 8.813], [-5.679, 7.65, 8.813], [-3.786, 2.185, 9.375], [-1.893, 5.464, 9.375], [-0.0, 8.743, 9.375], [-0.0, 2.185, 9.375], [1.893, 5.464, 9.375], [3.786, 8.743, 9.375], [-7.572, 2.185, 9.375], [-5.679, 5.464, 9.375], [-3.786, 8.743, 9.375], [-7.572, 0.0, 10.426], [-5.679, 3.279, 10.426], [-3.786, 6.558, 10.426], [-3.786, 0.0, 10.426], [-1.893, 3.279, 10.426], [0.0, 6.558, 10.426], [0.0, 0.0, 10.426], [1.893, 3.279, 10.426], [3.786, 6.558, 10.426], [-3.782, 2.187, 11.835], [-1.893, 5.466, 11.837], [0.001, 8.744, 11.837], [0.0, 2.185, 11.835], [1.892, 5.465, 11.837], [3.786, 8.746, 11.835], [-7.573, 2.184, 11.835], [-5.68, 5.468, 11.835], [-3.788, 8.744, 11.836], [-1.892, 9.841, 12.873], [-5.679, 3.28, 12.871], [-3.793, 6.562, 12.874], [1.898, 9.838, 12.876], [-1.896, 3.279, 12.875], [-0.0, 6.557, 12.873], [5.678, 9.837, 12.883], [1.891, 3.273, 12.875], [3.786, 6.556, 12.874], [-5.673, 1.096, 13.447], [-3.79, 4.376, 13.447], [-1.896, 7.653, 13.445], [-1.889, 1.095, 13.455], [-0.001, 4.367, 13.448], [1.896, 7.651, 13.448], [-9.467, 1.089, 13.453], [-7.574, 4.368, 13.447], [-5.686, 7.654, 13.454], [-1.885, 9.846, 15.14], [-5.679, 3.282, 15.141], [-3.795, 6.564, 15.142], [1.901, 9.839, 15.145], [-1.903, 3.282, 15.145], [0.0, 6.555, 15.137], [5.681, 9.836, 15.16], [1.894, 3.272, 15.145], [3.787, 6.547, 15.144], [-5.673, 1.096, 15.695], [-3.792, 4.377, 15.696], [-1.894, 7.656, 15.685], [-1.893, 1.095, 15.713], [-0.006, 4.369, 15.693], [1.896, 7.647, 15.692], [-9.462, 1.092, 15.712], [-7.574, 4.366, 15.696], [-5.683, 7.65, 15.712], [-3.795, 2.196, 16.811], [-1.911, 5.492, 16.78], [0.02, 8.738, 16.777], [-0.02, 2.204, 16.806], [1.874, 5.441, 16.79], [3.782, 8.716, 16.808], [-7.554, 2.187, 16.815], [-5.688, 5.461, 16.816], [-3.751, 8.758, 16.806], [-5.553, 3.392, 19.721], [-4.773, 7.616, 19.797], [-8.787, 6.255, 19.779], [-12.823, 4.767, 19.79], [-3.943, 11.804, 19.792], [-7.971, 10.434, 19.81], [-0.731, 9.019, 19.797], [-7.972, 3.874, 21.263], [-7.178, 8.088, 21.347], [-11.232, 6.678, 21.309], [-3.935, 5.249, 21.272], [-6.353, 12.292, 21.35], [0.918, 10.908, 21.284], [-3.141, 9.482, 21.339], [-3.12, 2.931, 23.78], [-2.309, 7.146, 23.78], [-6.366, 5.741, 23.78], [-10.422, 4.336, 23.78], [-1.498, 11.362, 23.78], [-5.554, 9.957, 23.78], [-9.611, 8.551, 23.78], [-5.554, 3.399, 25.29], [-4.743, 7.615, 25.29], [-8.799, 6.21, 25.29], [-12.856, 4.804, 25.29], [-3.932, 11.83, 25.29], [-7.988, 10.425, 25.29], [-0.686, 9.02, 25.29], [-7.988, 3.868, 27.561], [-7.177, 8.083, 27.561], [-11.233, 6.678, 27.561], [-3.932, 5.273, 27.561], [-6.366, 12.299, 27.561], [0.936, 10.893, 27.561], [-3.12, 9.488, 27.561], [-3.12, 2.931, 29.072], [-2.309, 7.146, 29.072], [-6.366, 5.741, 29.072], [-10.422, 4.336, 29.072], [-1.498, 11.362, 29.072], [-5.554, 9.957, 29.072], [-9.611, 8.551, 29.072]]}, "structure_relaxed_by_DFT": {"cell_angstrom": [[5.679, 9.836, 0.0], [-11.358, 0.0, 0.0], [0.0, 0.0, 34.572]], "elements": ["F", "F", "F", "F", "F", "F", "F", "F", "F", "Y", "Y", "Y", "Y", "Y", "Y", "Y", "Y", "Y", "O", "O", "O", "O", "O", "O", "O", "O", "O", "O", "O", "O", "O", "O", "O", "O", "O", "O", "Y", "Y", "Y", "Y", "Y", "Y", "Y", "Y", "Y", "F", "F", "F", "F", "F", "F", "F", "F", "F", "F", "F", "F", "F", "F", "F", "F", "F", "F", "Y", "Y", "Y", "Y", "Y", "Y", "Y", "Y", "Y", "O", "O", "O", "O", "O", "O", "O", "O", "O", "O", "O", "O", "O", "O", "O", "O", "O", "O", "Y", "Y", "Y", "Y", "Y", "Y", "Y", "Y", "Y", "F", "F", "F", "F", "F", "F", "F", "F", "F", "Sb", "Sb", "Sb", "Sb", "Sb", "Sb", "Sb", "Sb", "Sb", "Sb", "Sb", "Sb", "Sb", "Sb", "Sb", "Sb", "Sb", "Sb", "Sb", "Sb", "Sb", "Sb", "Sb", "Sb", "Sb", "Sb", "Sb", "Sb", "Sb", "Sb", "Sb", "Sb", "Sb", "Sb", "Sb", "Sb", "Sb", "Sb", "Sb", "Sb", "Sb", "Sb"], "positions_angstrom": [[-1.894, 9.835, 5.5], [-5.68, 3.278, 5.5], [-3.787, 6.556, 5.5], [1.892, 9.835, 5.5], [-1.894, 3.278, 5.5], [-0.001, 6.556, 5.5], [-5.68, 9.835, 5.5], [-9.466, 3.278, 5.5], [-7.573, 6.556, 5.5], [-5.68, 1.092, 6.562], [-3.786, 4.37, 6.562], [-1.894, 7.649, 6.562], [-1.894, 1.092, 6.562], [-0.0, 4.37, 6.562], [1.892, 7.649, 6.562], [-9.466, 1.092, 6.562], [-7.572, 4.37, 6.562], [-5.68, 7.649, 6.562], [-3.787, 2.185, 7.126], [-1.894, 5.464, 7.126], [-0.001, 8.742, 7.126], [-0.001, 2.185, 7.126], [1.892, 5.464, 7.126], [3.785, 8.742, 7.126], [-7.573, 2.185, 7.126], [-5.68, 5.464, 7.126], [-3.787, 8.742, 7.126], [-5.679, 1.092, 8.813], [-3.786, 4.371, 8.813], [-1.893, 7.65, 8.813], [-1.893, 1.092, 8.813], [-0.0, 4.371, 8.813], [1.893, 7.65, 8.813], [-9.465, 1.092, 8.813], [-7.572, 4.371, 8.813], [-5.679, 7.65, 8.813], [-3.786, 2.185, 9.375], [-1.893, 5.464, 9.375], [-0.0, 8.743, 9.375], [-0.0, 2.185, 9.375], [1.893, 5.464, 9.375], [3.786, 8.743, 9.375], [-7.572, 2.185, 9.375], [-5.679, 5.464, 9.375], [-3.786, 8.743, 9.375], [-7.572, 0.0, 10.426], [-5.679, 3.279, 10.426], [-3.786, 6.558, 10.426], [-3.786, 0.0, 10.426], [-1.893, 3.279, 10.426], [0.0, 6.558, 10.426], [0.0, 0.0, 10.426], [1.893, 3.279, 10.426], [3.786, 6.558, 10.426], [-3.783, 2.187, 11.791], [-1.893, 5.466, 11.793], [0.002, 8.743, 11.793], [0.0, 2.183, 11.791], [1.892, 5.463, 11.793], [3.786, 8.745, 11.791], [-7.572, 2.183, 11.791], [-5.681, 5.467, 11.791], [-3.788, 8.744, 11.792], [-1.891, 9.84, 12.836], [-5.679, 3.28, 12.834], [-3.792, 6.563, 12.836], [1.901, 9.838, 12.838], [-1.896, 3.277, 12.839], [0.0, 6.556, 12.834], [5.678, 9.837, 12.846], [1.892, 3.272, 12.838], [3.787, 6.555, 12.838], [-5.672, 1.096, 13.398], [-3.79, 4.376, 13.398], [-1.896, 7.654, 13.395], [-1.888, 1.095, 13.407], [-0.001, 4.365, 13.398], [1.897, 7.651, 13.398], [-9.465, 1.087, 13.405], [-7.574, 4.366, 13.398], [-5.686, 7.654, 13.405], [-1.882, 9.847, 15.083], [-5.679, 3.281, 15.081], [-3.798, 6.567, 15.082], [1.904, 9.839, 15.086], [-1.906, 3.281, 15.088], [0.0, 6.553, 15.073], [5.68, 9.837, 15.103], [1.893, 3.267, 15.086], [3.788, 6.544, 15.086], [-5.67, 1.098, 15.645], [-3.794, 4.378, 15.645], [-1.893, 7.656, 15.633], [-1.893, 1.096, 15.667], [-0.004, 4.367, 15.64], [1.897, 7.646, 15.639], [-9.46, 1.092, 15.662], [-7.573, 4.363, 15.648], [-5.684, 7.649, 15.662], [-3.792, 2.193, 16.721], [-1.915, 5.501, 16.668], [0.033, 8.73, 16.665], [-0.024, 2.201, 16.711], [1.866, 5.432, 16.682], [3.784, 8.711, 16.712], [-7.555, 2.186, 16.724], [-5.685, 5.464, 16.723], [-3.751, 8.763, 16.704], [-5.553, 3.391, 19.618], [-4.762, 7.613, 19.669], [-8.79, 6.256, 19.68], [-12.821, 4.772, 19.696], [-3.942, 11.812, 19.661], [-7.975, 10.431, 19.669], [-0.729, 9.014, 19.699], [-7.982, 3.868, 21.152], [-7.173, 8.098, 21.218], [-11.23, 6.678, 21.217], [-3.938, 5.256, 21.166], [-6.354, 12.278, 21.222], [0.931, 10.903, 21.172], [-3.148, 9.485, 21.216], [-3.122, 2.929, 23.551], [-2.311, 7.144, 23.551], [-6.367, 5.739, 23.551], [-10.424, 4.334, 23.551], [-1.5, 11.36, 23.551], [-5.556, 9.955, 23.551], [-9.612, 8.55, 23.551], [-5.556, 3.397, 25.062], [-4.745, 7.613, 25.062], [-8.801, 6.208, 25.062], [-12.858, 4.802, 25.062], [-3.934, 11.828, 25.062], [-7.99, 10.423, 25.062], [-0.688, 9.018, 25.062], [-7.99, 3.866, 27.333], [-7.179, 8.081, 27.333], [-11.235, 6.676, 27.333], [-3.934, 5.271, 27.333], [-6.367, 12.297, 27.333], [0.934, 10.892, 27.333], [-3.122, 9.486, 27.333], [-3.122, 2.929, 28.843], [-2.311, 7.144, 28.843], [-6.367, 5.739, 28.843], [-10.424, 4.334, 28.843], [-1.5, 11.36, 28.843], [-5.556, 9.955, 28.843], [-9.612, 8.55, 28.843]]}, "run_times": ["search of a film's placings with PET-MAD (150 atoms): 75 s on 16 vCPUs (AMD EPYC).", "r²SCAN+rVV10 relaxation of a slab, 5 runs (42 to 150 atoms): 40 to 553 s each on 16 vCPUs (AMD EPYC, Intel Xeon).", "r²SCAN+rVV10 relaxation of a joined cell (150 atoms): 293 s on 32 vCPUs (AMD EPYC).", "r²SCAN+rVV10 relaxation of a bare slab, 2 runs (108 atoms): 179 to 237 s each on 16 vCPUs (AMD EPYC, Intel Xeon).", "r²SCAN+rVV10 relaxation of a bare film in the DFT code, 2 runs (42 atoms): 49 to 97 s each on 16 vCPUs (AMD EPYC).", "r²SCAN+rVV10 single point of a crystal (6 atoms): 3 s on 16 vCPUs (AMD EPYC).", "HSE06 single point of a crystal (6 atoms): 13 s on 16 vCPUs (Intel Xeon).", "r²SCAN+rVV10 single point of a joined cell (150 atoms): 66 s on 32 vCPUs (AMD EPYC)."]}